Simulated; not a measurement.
{"formula": "HfNiAl3", "space_group": "Pnma", "property": "electric field gradients and quadrupole couplings", "method": {"name": "r²SCAN", "program": "our DFT code", "known_error": "In our tests on 74 crystals, 83 quadrupole couplings of various elements lay typically 10% from the measured ones, and within 25% four times in five, though small ones can be far off."}, "notes": ["The gradients are for atoms at rest. Vzz is the tensor's principal value of largest size. A coupling is the size of eQVzz/h, for the isotope's tabulated quadrupole moment Q (Stone, IAEA, INDC(NDS)-0833, 2021). A site's number counts its element's sites in the structure's order.", "Spin–orbit coupling is left out, which can move the gradients at and beside Hf. In our tests it moved some heavy elements' by next to nothing, and Bi's in Bi₂Se₃ by over half.", "The gradient at Ni is less sure than the known error says. In our repeats of gradients over 0.3 × 10²¹ V/m² that passed our other checks, our DFT code's and VASP's sizes differed by over a quarter at 17 of 48 sites of Ni and 12 of 44 of Ir, against 4% of all others."], "caution": "Some of these results are doubtful; see the notes after them.", "values": {"sites": {"Hf": {"Vzz_1e21_V_per_m2": 10.9, "asymmetry": 0.07, "isotope": "177Hf", "quadrupole_coupling_size_MHz": 889, "highest_NQR_line_MHz": 190}, "Ni": {"Vzz_1e21_V_per_m2": 2.87, "asymmetry": 0.31, "isotope": "61Ni", "quadrupole_coupling_size_MHz": 11.2, "highest_NQR_line_MHz": 5.71}, "Al1": {"Vzz_1e21_V_per_m2": 1.88, "asymmetry": 0.58, "Vzz_axis": "at 49° to its shortest bond (to Ni)", "isotope": "27Al", "quadrupole_coupling_size_MHz": 6.66, "highest_NQR_line_MHz": 1.89}, "Al2": {"Vzz_1e21_V_per_m2": 2.8, "asymmetry": 0.09, "Vzz_axis": "at 87° to its shortest bond (to Ni)", "isotope": "27Al", "quadrupole_coupling_size_MHz": 9.93, "highest_NQR_line_MHz": 2.97}, "Al3": {"Vzz_1e21_V_per_m2": -3.34, "asymmetry": 0.35, "Vzz_axis": "towards a neighbouring Ni", "isotope": "27Al", "quadrupole_coupling_size_MHz": 11.8, "highest_NQR_line_MHz": 3.47}}}, "structure": {"cell": {"a": 7.896, "b": 3.875, "c": 10.188}, "sites": [["Hf", "4c", 0.1801, 0.25, 0.0087], ["Ni", "4c", 0.1076, 0.25, 0.3545], ["Al", "4c", 0.0582, 0.25, 0.5822], ["Al", "4c", 0.3568, 0.25, 0.7157], ["Al", "4c", 0.3901, 0.25, 0.2976]], "relaxed_in": "r²SCAN", "starting_structure": "a calculated one from the Alexandria database"}, "ground_state": {"method": "r²SCAN", "program": "our DFT code", "energy_above_hull_meV_per_atom": 72, "magnetic_order": "none"}, "notes_on_the_results": {"notes": ["By Löwdin's projections, Al1's p orbital along the axis of Vzz holds 0.72 electrons, and the two across it 0.83 each on average; Al2's p orbital along the axis of Vzz holds 0.70 electrons, and the two across it 0.84 each on average; Al3's p orbital along the axis of Vzz holds 0.87 electrons, and the two across it 0.73 each on average. These counts move charge from anions to cations, so they compare only between sites with like neighbours, and to about 0.03 electron. In our tests an imbalance of under 0.2 electron followed the gradient poorly.", "At Hf and Ni, a coarser mesh of k-points may change the gradient by up to a quarter, or by 0.04 × 10²¹ V/m² where it is small."]}, "run_times": {"this_property": ["Our DFT code, r²SCAN single point with electric field gradients, 2 runs (20 atoms): 17 s (300 k-points) and 27 s (576 k-points) on 16 vCPUs (AMD EPYC).", "Our DFT code, r²SCAN single point (20 atoms, 300 k-points): 22 s on 16 vCPUs (AMD EPYC).", "Together these used 18 vCPU-minutes."]}}